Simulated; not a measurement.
{"formula": "BaAg2SiTe2S2", "space_group": "C2", "property": "refractive index and optical absorption", "method": {"name": "r²SCAN+rVV10 by independent particles, moved to HSE06's gap, without excitons, local fields, phonons or spin–orbit coupling", "program": "dft", "known_error": "In our tests on 54 crystals with direct gaps over 1.2 eV, it missed the refractive index measured below the gap by 3% on average, while Abbe numbers were about a quarter too high, and absorption near the edge was often only half the measured."}, "notes": ["If p, d or f levels of Te form a band edge, spin–orbit coupling mixes them, which can brighten a weak or forbidden transition, though not one that parity forbids, and can shrink the spread between polarisations.", "The onsets share the error of HSE06's gap. In our tests on 80 compounds of Cu or Ag, HSE06 missed the measured gap by 0.35 eV on average, and was usually too narrow.", "Coordinates of k are in the reciprocal axes of the conventional cell.", "The remaining notes are on the crystal's structure and ground state.", "r²SCAN+rVV10 puts Cu's and Ag's filled d levels too high, so such a compound's gap is typically 0.6 to 1.1 eV too narrow, and can close."], "caution": "Some of these results are doubtful; see the notes after them.", "structure": {"cell": {"a": 10.707, "b": 7.054, "c": 7.088, "beta": 126.57}, "sites": [["Ag", "4c", 0.1909, 0, 0.6704], ["Ba", "2a", 0, 0.0777, 0], ["Si", "2b", 0, 0.4816, 0.5], ["Te", "4c", 0.1336, 0.6969, 0.8514], ["S", "4c", 0.1617, 0.318, 0.4877]], "relaxed_in": "r²SCAN+rVV10", "starting_structure": "a calculated one from the Open Quantum Materials Database"}, "values": {"refractive_index_at_long_wavelengths": 2.65, "electronic_permittivity": 7.02, "refractive_index_at_589_nm": 2.92, "refractive_index_at_589_nm_by_polarisation": {"at 8° from a": 2.7, "along b": 3.02, "nearly perpendicular to the ab plane": 3.04}, "birefringence_at_long_wavelengths": 0.217, "birefringence_at_589_nm": 0.333, "abbe_number": null, "onset_of_direct_absorption_at_1_per_μm_eV": 2.3, "onset_above_band_gap_eV": 0.99, "onset_of_direct_absorption_at_10_per_μm_eV": 3.03, "direct_absorption_at_589_nm_per_μm": 0.54, "efficiency_of_an_ideal_solar_cell_0.5_μm_thick_by_direct_absorption_percent": 12.3}, "ground_state": {"method": "r²SCAN+rVV10", "program": "dft", "energy_above_hull_meV_per_atom": 85, "magnetic_order": "none"}, "notes_on_the_results": {"notes": ["Every transition is moved up by 0.46 eV, which makes the least direct gap 1.31 eV, as in HSE06. That is also its band gap.", "The transition across r²SCAN+rVV10's least direct gap, at the zone-boundary point k = (1, 0, 0), is weak: its Kane energy 2|p|²/m is 0.07 eV, as a mean over polarisations. The first transition at that point whose mean Kane energy is 1 eV or more lies 1.49 eV higher.", "Direct absorption that is under 1 per μm, but can still matter in a thick piece, begins at the least direct gap of 1.31 eV.", "Some polarisation reaches 1 per μm at 2.12 eV, and at 2.77 eV all of them do, a spread of 0.65 eV. The first polarisation lies along b and the last at 11° from a, 90° apart.", "Up to 8 eV, the mean ε₂, smoothed by 0.1 eV, has a peak of 10 at 4.3 eV.", "Light of 589 nm lies above the direct gap, so the index there is the real part of a complex one, which we haven't tested and which can change fast with the wavelength. The mean index rises by 0.2574 from 656 to 486 nm, for an Abbe number of 7.5, which doesn't count, since the crystal absorbs at or near those wavelengths.", "Sunlight (AM1.5G) offers 35.6 mA/cm² above the band gap of 1.31 eV, of which a film 500 nm thick on a mirror, with no reflection at its front, absorbs 13.5. With only the radiative loss of a perfect absorber with that gap, a film's efficiency would be 12.3%."]}, "run_times": {"this_property": ["HSE06 single point with band energies (8 atoms, 80 k-points, bands at 2 k-points): 25 s on 16 vCPUs (AMD EPYC).", "HSE06 single point (8 atoms, 80 k-points): 17 s on 16 vCPUs (AMD EPYC).", "r²SCAN+rVV10 single point with independent-particle optics (8 atoms, 160 k-points, 80-point k-mesh for the optics, 93 bands, k·p interpolation between the k-points): 59 s on 4 vCPUs (AMD EPYC).", "r²SCAN+rVV10 single point with independent-particle optics (8 atoms, 160 k-points, 1 k-point for the optics, 18 empty bands): 50 s on 4 vCPUs (AMD EPYC).", "Together these used 18 vCPU-minutes."]}}